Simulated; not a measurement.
{"formula": "Mg3CuAu6", "space_group": "P2_1/m", "property": "electric field gradients and quadrupole couplings", "method": {"name": "r²SCAN", "program": "dft", "known_error": "These runs use's own PAW data, which differ from the ground state's."}, "notes": ["The gradients are for atoms at rest. Vzz is the tensor's principal value of largest size. A coupling is the size of eQVzz/h, for the isotope's tabulated quadrupole moment Q (Stone, IAEA, INDC(NDS)-0833, 2021). A site's number counts its element's sites in the structure's order.", "Spin–orbit coupling is left out, which can move the gradients at and beside Au. In our tests it moved some heavy elements' by next to nothing, and Bi's in Bi₂Se₃ by over half."], "caution": "Some of these results are doubtful; see the notes after them.", "structure": {"cell": {"a": 7.706, "b": 4.666, "c": 10.086, "beta": 111.73}, "sites": [["Mg", "2e", 0.0557, 0.25, 0.3852], ["Mg", "2e", 0.2773, 0.25, 0.9902], ["Mg", "2e", 0.8494, 0.25, 0.7771], ["Cu", "2e", 0.456, 0.25, 0.5741], ["Au", "2e", 0.1519, 0.25, 0.677], ["Au", "2e", 0.369, 0.25, 0.2956], ["Au", "2e", 0.5491, 0.25, 0.8559], ["Au", "2e", 0.6697, 0.25, 0.1662], ["Au", "2e", 0.7503, 0.25, 0.4836], ["Au", "2e", 0.9755, 0.25, 0.0787]], "relaxed_in": "r²SCAN", "starting_structure": "a calculated one from the Alexandria database"}, "values": {"sites": {"Mg1": {"Vzz_1e21_V_per_m2": -0.35, "asymmetry": 0.83, "isotope": "25Mg", "quadrupole_coupling_size_MHz": 1.69, "highest_NQR_line_MHz": 0.459}, "Mg2": {"Vzz_1e21_V_per_m2": -0.24, "asymmetry": 0.76, "isotope": "25Mg", "quadrupole_coupling_size_MHz": 1.17, "highest_NQR_line_MHz": 0.321}, "Mg3": {"Vzz_1e21_V_per_m2": null}, "Cu": {"Vzz_1e21_V_per_m2": 1.54, "asymmetry": 0.57, "isotope": "63Cu", "quadrupole_coupling_size_MHz": 8.19, "highest_NQR_line_MHz": 4.31}, "Au1": {"Vzz_1e21_V_per_m2": 11.4, "asymmetry": 0.7, "Vzz_axis": "at 26° to its shortest bond (to Mg)", "isotope": "197Au", "quadrupole_coupling_size_MHz": 151, "highest_NQR_line_MHz": 81.3}, "Au2": {"Vzz_1e21_V_per_m2": -4.75, "asymmetry": 0.47, "Vzz_axis": "at 38° to its shortest bond (to Cu)", "isotope": "197Au", "quadrupole_coupling_size_MHz": 62.8, "highest_NQR_line_MHz": 32.5}, "Au3": {"Vzz_1e21_V_per_m2": 6.48, "asymmetry": 0.14, "Vzz_axis": "towards a neighbouring Mg", "isotope": "197Au", "quadrupole_coupling_size_MHz": 85.7, "highest_NQR_line_MHz": 43.0}, "Au4": {"Vzz_1e21_V_per_m2": 4.93, "asymmetry": 0.48, "Vzz_axis": "at 88° to its shortest bond (to Au)", "isotope": "197Au", "quadrupole_coupling_size_MHz": 65.2, "highest_NQR_line_MHz": 33.8}, "Au5": {"Vzz_1e21_V_per_m2": -10.2, "asymmetry": 0.24, "Vzz_axis": "towards a neighbouring Au", "isotope": "197Au", "quadrupole_coupling_size_MHz": 134, "highest_NQR_line_MHz": 67.8}, "Au6": {"Vzz_1e21_V_per_m2": -6.97, "asymmetry": 0.46, "Vzz_axis": "along its bonds to Au and Mg", "isotope": "197Au", "quadrupole_coupling_size_MHz": 92.2, "highest_NQR_line_MHz": 47.6}}}, "ground_state": {"method": "r²SCAN", "program": "dft", "energy_above_hull_meV_per_atom": 18, "magnetic_order": "none"}, "notes_on_the_results": {"notes": ["In 10²¹ V/m², Vzz comes out as −0.15 (asymmetry 0.46) at Mg3. That isn't given as a value, since it changes much with the k-points.", "At Au1, a coarser mesh of k-points changes the gradient by 6%.", "At Au2, a coarser mesh of k-points changes the gradient by 11%.", "At Au3, a coarser mesh of k-points changes the gradient by 8%.", "At Au4, a coarser mesh of k-points changes the gradient by 11%.", "At Au5, a coarser mesh of k-points changes the gradient by 6%.", "At Au6, a coarser mesh of k-points changes the gradient by 8%.", "By Löwdin's projections in the DFT code, Au1's d orbitals hold 9.81 electrons, and dxy + dx²−y² − (dxz + dyz)/2 − dz² is −0.01, with z along the axis of Vzz; Au5's d orbitals hold 9.80 electrons, and dxy + dx²−y² − (dxz + dyz)/2 − dz² is +0.01, with z along the axis of Vzz; Au6's d orbitals hold 9.81 electrons, and dxy + dx²−y² − (dxz + dyz)/2 − dz² is 0.00, with z along the axis of Vzz. These counts move charge from anions to cations, so they compare only between sites with like neighbours, and to about 0.03 electron. A positive imbalance makes Vzz more positive, but uneven p orbitals, which aren't counted, often outweigh it.", "The gradient at Au1, Au2, Au3, Au4, Au5 and Au6 is less sure than the known error says. Those of linear gold(I) were 11 to 38% too small, and those of square-planar gold(III) up to 1.9 mm/s off, most of all where the measured one is near zero.", "At Mg1, Mg2 and Cu, a coarser mesh of k-points may change the gradient by up to a quarter, or by 0.04 × 10²¹ V/m² where it is small.", "Where the asymmetry is near 1, Vzz's sign and axis say little."]}, "run_times": {"this_property": ["r²SCAN single point with electric field gradients (20 atoms, 560 k-points): 59 s on 16 vCPUs (Intel Xeon).", "r²SCAN single point with electric field gradients on a coarser k-mesh as a check (20 atoms, 270 k-points): 3.0 min on 4 vCPUs (Intel Xeon).", "r²SCAN single point (20 atoms, 270 k-points): 73 s on 16 vCPUs (Intel Xeon).", "Together these used 47 vCPU-minutes."]}}